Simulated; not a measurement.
{"formula": "ZnNiCoO(PO4)2", "space_group": "Pnma", "property": "Bader charges", "method": {"name": "r²SCAN+U (U = 2.4 eV on Ni and 2.3 eV on Co), with Bader's analysis of the density", "program": "our DFT code", "known_error": "In our tests on over 100 crystals, our DFT code's and VASP's mean charges of an element differed by 0.01 e in the median, and by about 0.3 e at most, in perchlorates, where our DFT code's match a calculation with all the electrons."}, "notes": ["Sites are numbered by element in the order of the structure's list, and are given only where an element's atoms differ by 0.05 e or more.", "A Bader charge is not an oxidation state: in a salt it's usually smaller, and in an alloy it also counts how the atoms share the space.", "Our own script averages the atoms' charges, and gives any maximum of the density on a bond between two like atoms of a non-metal or metalloid to those atoms.", "The remaining notes are on the crystal's structure and ground state.", "In our tests on oxides, the gap in r²SCAN with a U missed measured ones by 0.5 eV on average, and was about as often too wide as too narrow.", "r²SCAN+U can choose the wrong magnetic order, or give one to a crystal that really has none."], "caution": "The crystal's structure or ground state is in some doubt; see the notes after the results.", "values": {"mean_charges_e": {"Zn": 1.47, "Ni": 1.45, "Co": 1.8, "P": 3.88, "O": -1.39}, "charges_of_unlike_sites_e": {"O1": -1.5, "O2": -0.92, "O3": -1.33, "O4": -1.46, "O5": -1.48, "O6": -1.42, "O7": -1.47}, "mean_basin_volumes_Å3": {"Zn": 10.6, "Ni": 8.5, "Co": 7.1, "P": 2.8, "O": 14.0}}, "structure": {"cell": {"a": 13.847, "b": 6.129, "c": 7.425}, "sites": [["Zn", "4c", 0.2268, 0.25, 0.0697], ["Ni", "4a", 0, 0, 0], ["Co", "4c", 0.1172, 0.25, 0.6571], ["P", "4c", 0.3028, 0.25, 0.6233], ["P", "4c", 0.4342, 0.25, 0.1492], ["O", "4c", 0.0041, 0.25, 0.5029], ["O", "4c", 0.054, 0.25, 0.8516], ["O", "4c", 0.2173, 0.25, 0.4852], ["O", "4c", 0.2504, 0.25, 0.8061], ["O", "4c", 0.4858, 0.25, 0.332], ["O", "8d", 0.1403, 0.5615, 0.6438], ["O", "8d", 0.1403, 0.5363, 0.0972]], "relaxed_in": "r²SCAN+U (U = 2.4 eV on Ni and 2.3 eV on Co)", "starting_structure": "a calculated one from the Materials Project"}, "ground_state": {"method": "r²SCAN+U", "program": "our DFT code", "energy_above_hull_meV_per_atom": 104, "magnetic_order": "ferrimagnetic", "kind_of_order_is_decided_in_this_method": false}, "notes_on_the_results": {"notes": ["The remaining notes are on the crystal's structure and ground state.", "Started from a learned potential's guess instead, DFT relaxes the crystal into another form, with space group Pnma and 10.79 Å³ per atom, which is 10 meV per atom lower, and which the energy above the hull doesn't count.", "The magnetic order is undecided, since the lowest states are too close to rank with confidence.", "The gap depends on the order: in r²SCAN+U and on the same k-points, another state, with opposed spins and no net moment, has a gap that is 0.09 eV wider."]}, "run_times": {"this_property": ["Our DFT code, r²SCAN+U single point with Bader charges (56 atoms, 64 k-points, spin-polarised): 2.7 min on 16 vCPUs (Intel Xeon)."]}}